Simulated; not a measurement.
{"formula": "Ni3GaTe2", "space_group": "P6_3/mmc", "property": "optical response and colour of a metal", "method": {"name": "r²SCAN+rVV10", "program": "dft", "known_error": "In our tests on 21 metals, its reflectance near 633 nm missed the measured one by 4 percentage points in the median, but by 19 to 28 in copper, TiN and AuAl₂, and in an earlier test by 38 in VN."}, "notes": ["The spectrum is that of independent particles, without local fields or spin–orbit coupling. The free electrons' damping isn't calculated, but taken as 0.1 eV. The transitions between bands are smeared by 0.1 eV, and their lifetimes, which would smooth peaks and dips, are left out.", "A reflectance is a flat surface's at normal incidence, and the colour is that of its mirror reflection in daylight. They and ε are means over polarisations. The film is free-standing and has that mean ε, and the sunlight is AM1.5G. The sphere is far smaller than the wavelength, and a value for a range is a mean over photon energy. The dip is the lowest clear local minimum from 390 to 750 nm, and its place is only rough.", "Local fields would change ε most for light polarised perpendicular to its layers.", "The lowest plasmon is taken as the first energy at which ε₁ rises through zero with an ε₂ under 2, or under 5 if that zero is sharp. The strongest peak of energy loss can lie far higher. Over 8 eV ε₁ often grazes zero, so the plasmon can be many eV wide, and another zero could have counted. Its energy hasn't been tested against measurement."], "structure": {"cell": {"a": 3.935, "c": 16.152}, "sites": [["Ni", "2c", "1/3", "2/3", 0.25], ["Ni", "4e", 0, 0, 0.1695], ["Ga", "2d", "1/3", "2/3", 0.75], ["Te", "4f", "1/3", "2/3", 0.0953]], "relaxed_in": "r²SCAN+rVV10", "starting_structure": "a calculated one from the Open Quantum Materials Database"}, "values": {"unscreened_plasma_energy_of_free_electrons_eV": 4.04, "least_unscreened_plasma_energy_over_polarisations_eV": 1.57, "polarisation_of_plasmon_and_onset": "across c", "lowest_plasmon_eV": 17.05, "interband_onset_eV": null, "reflectance_percent": {"450 nm": 49, "550 nm": 45, "633 nm": 43, "650 nm": 41}, "permittivity_at_633_nm": {"ε1": 2.7, "ε2": 14}, "dip_in_reflectance": {"wavelength_nm": 730, "reflectance_percent": 34}, "interband_ε2": {"0.5 eV": 61, "0.75 eV": 34, "1 eV": 25, "1.25 eV": 20, "1.5 eV": 9.5, "2 eV": 14, "3 eV": 8.2, "5 eV": 7.3}, "colour_CIELAB": {"L*": 73, "a*": -1, "b*": -4, "C*": 4}, "sunlight_absorbed_by_an_opaque_piece_percent": 47, "daylight_through_a_10_nm_film_percent": 34, "width_of_hyperbolic_range_eV": 0.0, "absorption_of_a_small_sphere_in_water_um2_per_um3": {"400 to 700 nm": 17, "700 to 1350 nm": 9.9}, "mean_interband_ε2_from_800_to_2500_nm": 28}, "ground_state": {"method": "r²SCAN+rVV10", "program": "dft", "energy_above_hull_meV_per_atom": 0, "magnetic_order": "none"}, "notes_on_the_results": {"notes": ["The free electrons' plasma energy is 4.04 eV (4.8 across c and 1.6 along c). The plasmon is given for light polarised across c, where the crystal conducts best. That polarisation's ε₁ first rises through zero at 1.62 eV, but with an ε₂ of 10 that is too damped to count as a plasmon. The lowest zero that is sharp, or has little loss, is the plasmon at 17.05 eV. By axis, the lowest plasmons are: none under 8 eV (a zero at 1.62 eV is too damped) across c and 1.65 eV (a zero at 0.16 eV is too damped) along c.", "Up to 8 eV, the mean ε₂ of the transitions between bands has 5 peaks, of which the lowest in energy and the most prominent are 61 at 0.5 eV, 14 at 2.0 eV, 8.9 at 3.9 eV and 8.3 at 5.9 eV. For light polarised across c, the ε₂ of the transitions between bands is already over 1 at 0.3 eV, the lowest energy that is looked at, so no onset is given. A clear window, in which it stays under 1 just above the plasmon, is looked for only where the plasmon lies under 5 eV.", "At 633 nm, by axis, ε is 0.65 + 20i across c and 6.9 + 3.0i along c. Depending on the polarisation, it reflects 53% across c and 23% along c, a contrast of 30 points.", "Between 0.5 and 5 eV, a small sphere of it in water absorbs with its most prominent peak at 1.57 eV, where its cross-section for each volume is 24 μm² per μm³ and ε is −2.6 + 4.0i for the polarisation that absorbs most. By 5 eV that cross-section has risen further, to 47. The sphere's plasmon needs ε₁ near −3.5 and a small ε₂.", "From 1.98 eV to 3.45 eV, ε₁ is negative for one polarisation and positive for another, and that is the widest of several such stretches. But to count as hyperbolic it has to be larger in size than ε₂ in both, and no such range is 0.05 eV wide. Within that stretch it comes nearest at 3.04 eV, where ε is −4.1 + 7.4i across c and 8.6 + 9.6i along c."]}, "run_times": {"this_property": ["r²SCAN+rVV10 single point with independent-particle optics (12 atoms, 363 k-points, 196 bands, k·p interpolation between the k-points): 2.6 min on 4 vCPUs (AMD EPYC)."]}}